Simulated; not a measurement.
{"formula": "UN", "space_group": "Fm-3m", "property": "relaxed structure and ground state", "method": {"name": "BLYP", "program": "dft", "in_general": "The crystal is relaxed with density functional theory in a plane-wave PAW code, using BLYP, a GGA functional, with spin. DFT starts from a learned potential's guess (PET-MAD or PET-OMat) where that lies near the starting structure, and from the starting structure too where the guess goes far. A few collinear magnetic orders are tried wherever a moment survives, and the relaxation keeps the starting symmetry unless such an order lowers it. All this is at 0 K, for perfectly ordered crystals, without zero-point energy, spin–orbit coupling, a Hubbard U or long-range dispersion forces.", "caveats": ["The moments on uranium are the spins alone, without the orbital moment, which opposes the spin and is usually as large or larger. The real moments on uranium, and their order, may be quite different, and in many such metals they vanish.", "Spin–orbit coupling, which is left out, splits the 5f bands of uranium, and DFT can miss strong correlation in them, so the real states at the Fermi level may be quite different."]}, "notes": ["The moments on uranium are the spins alone, without the orbital moment, which opposes the spin and is usually as large or larger. The real moments on uranium, and their order, may be quite different, and in many such metals they vanish.", "Uranium has no stable isotope, so this crystal is radioactive."], "caution": "Some of these results are doubtful; see the notes after them.", "values": {"volume_Å3_per_atom": 15.23, "density_g_per_cm3": 13.74, "formation_energy_eV_per_atom": -1.335, "band_gap_eV": 0.0, "magnetic_order": "ferromagnetic", "net_spin_moment_μB_per_formula_unit": 1.46, "largest_atomic_spin_moment_μB": 1.21}, "structure": {"cell": {"a": 4.957}, "sites": [["U", "4a", 0, 0, 0], ["N", "4b", 0.5, 0.5, 0.5]], "relaxed_in": "BLYP", "starting_structure": "a measured one from the Crystallography Open Database", "before_relaxation": {"space_group": "Fm-3m", "cell": {"a": 4.89}, "sites": [["U", "4a", 0, 0, 0], ["N", "4b", 0.5, 0.5, 0.5]]}}, "measured": ["Measured at an unlisted temperature: a = 4.890 Å (Monatshefte für Chemie 110, 1109, 1979; COD 1537957). The relaxed volume is 4.2% larger."], "notes_on_the_results": {"notes": ["Relaxed UN: space group Fm-3m, 2 atoms in the primitive cell, 15.23 Å³ per atom, 13.74 g/cm³", "Neighbours: U has 6 N at 2.48 Å and 12 U at 3.51 Å [UN₆ octahedron]. N has 6 U at 2.48 Å.", "Formation energy: −1.335 eV per atom, from α-U (space group Cmcm) and N₂ molecules.", "Magnetism: ferromagnetic, with a net moment of 1.46 μB per formula unit (μ₀M = 0.558 T). The pairs that N bridges at over 140° are U–N–U at 4.96 Å (180°). The moments within atomic spheres, whose radii are about 0.4 of each atom's shortest bond and so grow with it, are U 1.21, N −0.07 μB.", "This is the lowest state found from 15 collinear starts. On the structure relaxed from parallel spins, rougher runs with fewer k-points give the states these energies in meV per U, by the share of U–U pairs that are opposed: parallel, 0; 1/3 at 3.51 Å and 1/3 at 4.96 Å, +15.4; 1/4 at 3.51 Å and half at 4.96 Å, +16.5; half at 3.51 Å and all at 4.96 Å, +35. With each relaxed and with the full k-points, the best other state of short period lies 33 meV per U higher. An order that turns over less often, as with two layers up and two down, or unevenly, as with one spin in four, lies closer to parallel spins, at +15.2 meV per U with the full k-points, but isn't counted as the best other state. At least one more order whose period is longer than the shortest in its direction lies closer too, and isn't counted either. The list leaves out further states, from +47 up.", "The fillings of the 5f orbitals in these states weren't compared, so some of the difference between them may not be a coupling of the spins. A test from parallel spins can end in the filling that they have here, and so can't rule that out.", "Band gap (BLYP): none, so it is a metal. The density of states at the Fermi level, averaged over about 0.1 eV, is 1.92 per eV per atom. Its spin polarisation is 63%, in favour of the majority spin. Spin–orbit coupling, which is left out, splits the 5f bands of uranium, and DFT can miss strong correlation in them, so the real states at the Fermi level may be quite different."]}, "run_times": {"this_calculation": ["BLYP single point, 18 runs: from 1 s (2 atoms, 7×7×7 k-mesh, spin-polarised) to 8 s (8 atoms, 432 k-points, spin-polarised, light settings) on 4 vCPUs (AMD EPYC), summing to 69 s.", "BLYP single point (8 atoms, 2,048 k-points, spin-polarised): 49 s on 16 vCPUs (Intel Xeon).", "BLYP relaxation, 5 runs (spin-polarised): from 13 s (2 atoms, 15×15×15 k-mesh, 8 steps) to 53 s (8 atoms, 324 k-points, 6 steps) on 4 vCPUs (AMD EPYC), summing to 2.2 min.", "BLYP relaxation (4 atoms, 4,000 k-points, spin-polarised, 4 steps): 31 s on 16 vCPUs (AMD EPYC).", "BLYP single point with band energies (2 atoms, 8,192 k-points, bands at 232 k-points, spin-polarised): 7 s on 4 vCPUs (AMD EPYC).", "Together these used 35 vCPU-minutes."]}}